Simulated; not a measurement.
{"formula": "CsTmCdTe3", "space_group": "Cmcm", "property": "the gap and the moments in HISS, a hybrid with two range separations", "method": {"name": "a middle-range hybrid, starting from the crystal as relaxed in r²SCAN+rVV10", "program": "dft", "run_in": "HISS", "in_general": "HISS has exact exchange only at middle range (Lucero et al., 2012). Spin–orbit coupling and zero-point motion are left out. Allowing for those, in our tests it usually beat HSE06 in main-group semiconductors above 1.5 eV (tetrahedral ones mostly within 0.3), copper and silver halides, and wide-gap ionic crystals, though there it stays too narrow. Narrower gaps were too wide, and transition-metal oxides' by up to 3 eV. The DFT code gives the levels and the moments, and our own scripts find the band edges among them.", "caveats": ["The 4f electrons of Tm are held in the core, so these bands lack their levels, some of which may really lie inside a gap.", "Spin–orbit coupling, which is left out, may narrow this gap. In our tests on 257 tellurides, pooled over methods from PBE and r²SCAN to hybrids and G₀W₀, it took 0.2 eV off the gap in the median, and up to 0.6.", "The authors of HISS fitted its three parameters partly to the band gaps of a small set of solids, and this crystal may have been among them.", "Our PAW files hold the 4f electrons of Tm in the core, as those of a trivalent ion, so its 4f moments and levels are left out unless a method treats that shell by name."]}, "notes": ["The DFT code calculated the crystal as relaxed in r²SCAN+rVV10, with no atom moved, in HISS, which has exact exchange only at middle range, on PBE: at most 36%, where two electrons are 0.8 Å apart, and none where they meet or are far apart.", "The 4f electrons of Tm are held in the core, so these bands lack their levels, some of which may really lie inside a gap."], "structure": {"cell": {"a": 4.453, "b": 16.736, "c": 11.683}, "sites": [["Cs", "4c", 0, 0.2509, 0.25], ["Tm", "4a", 0, 0, 0], ["Cd", "4c", 0, 0.5418, 0.25], ["Te", "4c", 0, 0.9363, 0.25], ["Te", "8f", 0, 0.3766, 0.5427]], "relaxed_in": "r²SCAN+rVV10", "starting_structure": "a measured one from the Crystallography Open Database"}, "values": {"band_gap_by_HISS_in_eV": 2.46, "excess_of_the_least_direct_gap_over_the_band_gap_by_HISS_in_eV": 0.09}, "notes_on_the_results": {"notes": ["Band gap (HISS): 2.46 eV, indirect, from Γ to the zone-boundary point k = (0, 1, 0). The least direct gap is 2.55 eV, at Γ. Spin–orbit coupling, which is left out, may narrow this gap. In our tests on 257 tellurides, pooled over methods from PBE and r²SCAN to hybrids and G₀W₀, it took 0.2 eV off the gap in the median, and up to 0.6. r²SCAN+rVV10's own gap is 1.84 eV, and its least direct gap is 1.90 eV. Here k is in the reciprocal axes of the conventional cell."]}, "run_times": {"this_calculation": ["HISS single point with band energies (12 atoms, 24 k-points, bands at 3 k-points): 2.5 min on 16 vCPUs (AMD EPYC)."]}}